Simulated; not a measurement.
{"formula": "FePdSi", "space_group": "P4/nmm", "property": "magnetocrystalline anisotropy and orbital moments", "method": {"name": "r²SCAN with spin–orbit coupling, in the projected form, by second variation, summed by tetrahedra", "program": "dft", "known_error": "On 20 ferromagnetic metals in our tests, given their measured structures and orders, it had the measured easy direction for 16 and the anisotropy constant within a factor of two for 10, but another order can reverse its sign. r²SCAN has no unique form for spins that can tilt. On 60 random magnets with small cells, in the DFT code but with smearing, older PAW data and coarser k-meshes, the spin–orbit part in its multicollinear form, which we trust less, differed from the projected form's by a median of 21%, and had the other sign for 6. In the projected form, second variation came within 10% of self-consistent runs for 56 of the 58 of those that had both."}, "notes": ["The anisotropy field is 2K/M, the magnetic hardness is √(K/μ₀M²), and the bound on the energy product is for a coercivity as large as that field.", "The anisotropy is for 0 K, and includes the dipolar energy. We haven't tested the orbital moments against measurements.", "The remaining notes are on the crystal's structure and ground state.", "r²SCAN puts the magnetic metals Cr, Fe and Co too low in energy beside many of their compounds, so one that has been made can seem unstable, most of all where that element is among its competing phases.", "r²SCAN can give a metal moments that are too large, or that the real one lacks, and can choose the wrong order."], "values": {"anisotropy_constant_MJ_per_m3": 1.06, "anisotropy_energy_meV_per_magnetic_atom": 0.26, "easy_axis": "c", "direction_is_clear_of_the_k_point_error": true, "anisotropy_field_T": 4.6, "magnetic_hardness_parameter": 2.0, "bound_on_the_energy_product_kJ_per_m3": 66, "spin_magnetisation_T": 0.58, "orbital_moments_μB": {"spins along c": {"Fe": 0.046, "Si": 0.001}, "spins along a": {"Fe": 0.047, "Si": 0.003}}}, "structure": {"origin_choice": 2, "cell": {"a": 3.526, "c": 6.272}, "sites": [["Fe", "2a", 0.75, 0.25, 0], ["Pd", "2c", 0.25, 0.25, 0.3655], ["Si", "2c", 0.25, 0.25, 0.7478]], "relaxed_in": "r²SCAN", "starting_structure": "a calculated one from the Alexandria database"}, "ground_state": {"method": "r²SCAN", "program": "dft", "energy_above_hull_meV_per_atom": 85, "magnetic_order": "ferromagnetic"}, "notes_on_the_results": {"notes": ["Spin–orbit coupling is added to the collinear state by second variation. In r²SCAN the spin moments within atomic spheres are Fe 2.18, Pd −0.05, Si −0.11 μB.", "The easy axis is c. Spins at right angles to it, along a, cost 0.258 meV per magnetic atom more, so K = 1.06 MJ/m³, to within about 0.02 from the k-points and how they are summed.", "In meV per magnetic atom, the energy along a less that along c is made of +0.326 from spin–orbit coupling in second variation with smearing, +0.002 from removing the smearing and −0.070 from the dipolar fields between the atoms (without a sample's shape). Half the change in each element's spin–orbit energy is Fe +0.165, Pd +0.152, Si +0.003. That splits what two elements cause together equally between them, and would add up to the first part if second order were exact.", "Orbital moments are means over a site's atoms, projected on orthogonalised (Löwdin) atomic orbitals, in second variation, and positive where parallel to the atom's spin.", "The dipolar part is summed over the spin density of the run without spin–orbit coupling. It leaves out each atom's field on itself, taking an atom to be all the points that lie nearest to it. With touching spheres as the atoms, it would be −0.068 meV per magnetic atom, in place of −0.070.", "In its projected form, r²SCAN sees the spin density only along the direction that is being tested, so a tilt of the spins away from that direction has no exchange field.", "The finest k-mesh has 3,888 points. The directions' energies are summed on it by tetrahedra, which have no smearing but converge more slowly with the k-mesh. The density, the spin and orbital moments and the elements' shares have a Gaussian smearing of 0.1 eV. The PAW data and the cutoff, of 561 eV, are the defaults of the DFT code."]}, "run_times": {"this_property": ["r²SCAN single point (6 atoms, 486 k-points, spin-polarised): 16 s on 4 vCPUs (Intel Xeon).", "NumPy and SciPy, dipolar sum over the spin density: 4 s on 4 vCPUs (Intel Xeon).", "r²SCAN single point with force-theorem magnetic anisotropy, continued from the converged state (6 atoms, 486 k-points, 3,888-point k-mesh for the non-self-consistent bands, spin-polarised): 2.2 min on 4 vCPUs (Intel Xeon).", "Together these used 10 vCPU-minutes."]}}